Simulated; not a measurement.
{"formula": "SrSO4", "space_group": "Pnma", "property": "relaxed structure and ground state", "method": {"name": "AM05", "program": "VASP 6.6.1", "in_general": "The crystal is relaxed with density functional theory in VASP, a plane-wave PAW code, using AM05, a GGA functional, with spin. DFT starts from a learned potential's guess (PET-MAD or PET-OMat) where that lies near the starting structure, and from the starting structure too where the guess goes far. A few collinear magnetic orders are tried wherever a moment survives, and the relaxation keeps the starting symmetry unless such an order lowers it. All this is at 0 K, for perfectly ordered crystals, without zero-point energy, spin–orbit coupling, a Hubbard U or long-range dispersion forces. VASP gives the energies, forces and stresses, and our own optimiser moves the atoms and the cell, with the stress corrected for the finite cutoff."}, "structure": {"cell": {"a": 8.382, "b": 5.394, "c": 6.904}, "sites": [["Sr", "4c", 0.1847, 0.25, 0.1569], ["S", "4c", 0.061, 0.25, 0.6831], ["O", "4c", 0.1922, 0.25, 0.5391], ["O", "4c", 0.4025, 0.25, 0.9082], ["O", "8d", 0.0772, 0.0253, 0.8094]], "relaxed_in": "AM05", "starting_structure": "a measured one from the Crystallography Open Database", "before_relaxation": {"space_group": "Pnma", "cell": {"a": 8.355, "b": 5.346, "c": 6.867}, "sites": [["Sr", "4c", 0.1839, 0.25, 0.1582], ["S", "4c", 0.062, 0.25, 0.685], ["O", "4c", 0.1929, 0.25, 0.5418], ["O", "4c", 0.4048, 0.25, 0.9077], ["O", "8d", 0.0778, 0.0256, 0.8107]]}}, "values": {"volume_Å3_per_atom": 13.01, "density_g_per_cm3": 3.91, "band_gap_eV": 6.12, "least_direct_gap_eV": 6.19, "magnetic_order": "none"}, "measured": ["Measured at an unlisted temperature: a = 8.355 Å, b = 5.346 Å and c = 6.867 Å (Jacobsen et al., The Canadian Mineralogist 36, 1053, 1998; COD 9004483). The relaxed volume is 1.8% larger. In the measured cell, the relaxed fractional coordinates put every atom within 0.02 Å of its measured place."], "notes_on_the_results": {"notes": ["Relaxed SrSO₄: space group Pnma, 24 atoms in the primitive cell, 13.01 Å³ per atom, 3.91 g/cm³", "Neighbours: Sr has 10 O at 2.51 to 3.00 Å [2 more O at 3.29 Å]. S has 4 O (1 at 1.47, 1 at 1.48 and 2 at 1.50 Å). O1 has 1 S at 1.48 Å and 3 Sr (1 at 2.64 and 2 at 3.00 Å). O2 has 1 S at 1.47 Å and 1 Sr at 2.51 Å. O3 has 1 S at 1.50 Å and 3 Sr (1 at 2.66, 1 at 2.70 and 1 at 2.83 Å).", "Elemental S couldn't be calculated in AM05, so there is no formation energy.", "Elemental O couldn't be calculated in AM05, so there is no formation energy.", "Magnetism: no moments survive from a start with parallel spins.", "Band gap (AM05): 6.12 eV, indirect, from a point near k = (0, 0, 0.32) to Γ. At their nearest, the two edges' k-points lie 0.29 Å⁻¹ apart. The least direct gap is 6.19 eV, at Γ. Here k is in the reciprocal axes of the conventional cell."]}, "run_times": {"this_calculation": ["VASP, AM05 single point, 2 runs (24 atoms): 80 s (24 k-points, spin-polarised, light settings) and 2.8 min (72 k-points) on 32 vCPUs (AMD EPYC).", "The learned potential PET-OMat, finite-difference Hessian to precondition DFT's relaxation (24 atoms): 11 s on 4 vCPUs (AMD EPYC).", "VASP, AM05 relaxation (24 atoms, 24 k-points, 3 steps): 2.4 min on 32 vCPUs (AMD EPYC).", "VASP, AM05 single point with band energies (24 atoms, 36 k-points, bands at 95 k-points): 3.6 min on 32 vCPUs (AMD EPYC).", "Together these used 5.4 vCPU-hours."]}}